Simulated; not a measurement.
{"material": "Cd₀.₆₈₇₅Mg₀.₃₁₂₅S₀.₆₂₅Te₀.₃₇₅/GaSb on ZnTe(110)", "family": "junctions between semiconductors of different families", "design": {"substrate": "ZnTe", "face": "110", "first": "Cd0.6875Mg0.3125S0.625Te0.375", "second": "GaSb"}, "junction": "Cd₀.₆₈₇₅Mg₀.₃₁₂₅S₀.₆₂₅Te₀.₃₇₅/GaSb on ZnTe(110)", "substrate": "ZnTe", "face": "110", "method": "VASP. Each layer is strained to the substrate's lattice and relaxed in r²SCAN+rVV10. Its band edges are HSE06's, plus the shift that spin–orbit coupling gives the valence edge in r²SCAN. A superlattice of the two, relaxed in r²SCAN, lines them up. An alloy's conduction edge is the centre of its lowest unfolded valley. Its valence edge comes from the centre of its cell's three top levels, split again by the standard three-band formula, with its parents' calculated splitting under this strain and the cell's own strength of spin–orbit coupling.", "check_against_measurements": {"summary": "Against 14 measured junctions between families, the barrier for holes missed by 0.38 eV on average and by up to 0.75. Ten have germanium or its tin alloy as one side, six of them from one laboratory, and all ten steps came out too large in size. Only two join a III–V to a II–VI, and both came out about 0.2 eV too small. The other two, with silicon and copper chloride, came out 0.6 eV too small, and silicon-rich layers were left out of these rules after that was seen. Ten were measured on (001), where the offset depends on the interface's make-up, and all were calculated on (110). Barriers for electrons missed by 0.34 on average, their changes were no better than predicting none, and the gaps weren't scored.", "properties": {"barrier for holes": {"bar": "missed, with values 0.38 eV off on average against a bar of 0.34, though its error in a change is 0.17 where predicting no change has 0.49", "least_change_taken_as_resolved": "0.65 eV"}}, "failed": {"barrier for electrons": "an error in a change of 0.34 eV, against a bar of 0.17 and 0.33 for predicting no change"}}, "limits": "The atoms are at rest and the interfaces abrupt. Each layer is taken as coherent and uniform, whether or not it could be grown so. This method's gaps are mostly too small, by up to about 0.3 eV in cubic III–V compounds, 0.5 in cubic II–VI ones and 0.9 in ZnO, so it can close a narrow gap that is really open. Real interfaces between families mix and dope each other, which is left out. Against the centre of the top levels in cells of 256 atoms, in r²SCAN without spin–orbit coupling, an alloy's valence edge was mostly within 0.04 eV, but up to 0.12 too low in alloys of very unlike anions, whose highest, partly localised level lay up to 0.18 above it. The small cell also mixes the valleys, so the conduction edge can lie 0.3 eV above the cell's lowest level, and is then uncertain by about 0.1.", "definition": "A barrier is the step in energy that a carrier meets in passing from the first layer into the second, as the mean of the superlattice's two interfaces. For electrons it is the second layer's conduction edge less the first's, and for holes the first layer's valence edge less the second's.", "barriers_eV": {"HSE06": {"electrons": 0.373, "holes": -1.346}, "HSE06 with spin–orbit coupling": {"electrons": 0.373, "holes": -1.433}}, "alignment_as_calculated": "of type II, with electrons in the first layer and holes in the second, whose edges lie 0.25 eV apart (within the method's error of touching), though its smaller barrier is near enough to zero for the method's error to change the type", "first_layer": {"material": "Cd0.6875Mg0.3125S0.625Te0.375", "cell": "one special quasirandom structure of 32 atoms", "unstrained_a_by_Vegards_law_A": 6.061, "mean_strain_in_plane_percent": 0.43, "strain_along_growth_axis_percent": -0.59, "mean_tensile_stress_in_plane_GPa": 0.6, "mean_bond_lengths_A": {"Cd–S": 2.573, "Cd–Te": 2.792, "Mg–S": 2.485, "Mg–Te": 2.77}, "band_gap_eV": {"HSE06": 1.812, "HSE06 with spin–orbit coupling": 1.678}, "HSE06_valleys_above_conduction_edge_eV": {"Γ": [0.0], "L": [1.49, 1.46, 1.58, 1.62], "X": [1.7, 1.71, 1.65], "Δ": [1.83, 1.83, 1.78]}, "splitting_of_top_two_valence_bands_from_its_parents_under_this_strain_eV": 0.026, "small_cells_own_highest_level_above_the_valence_edge_eV": 0.17, "structure_before_relaxing": {"cell_A": [[8.608, 0.0, 0.0], [0.0, 12.174, 0.0], [0.0, 0.0, 8.55]], "symbols": ["Cd", "Te", "Cd", "Te", "Cd", "S", "Mg", "S", "Mg", "S", "Cd", "S", "Mg", "S", "Cd", "S", "Cd", "Te", "Cd", "Te", "Cd", "S", "Cd", "Te", "Mg", "S", "Cd", "Te", "Cd", "S", "Mg", "S"], "positions_A": [[0.0, 0.0, 1.069], [0.0, 1.522, 3.206], [2.152, 3.044, 3.206], [2.152, 4.565, 1.069], [0.0, 0.0, 5.343], [0.0, 1.522, 7.481], [2.152, 3.044, 7.481], [2.152, 4.565, 5.343], [0.0, 6.087, 1.069], [0.0, 7.609, 3.206], [2.152, 9.13, 3.206], [2.152, 10.652, 1.069], [0.0, 6.087, 5.343], [0.0, 7.609, 7.481], [2.152, 9.13, 7.481], [2.152, 10.652, 5.343], [4.304, 0.0, 1.069], [4.304, 1.522, 3.206], [6.456, 3.044, 3.206], [6.456, 4.565, 1.069], [4.304, 0.0, 5.343], [4.304, 1.522, 7.481], [6.456, 3.044, 7.481], [6.456, 4.565, 5.343], [4.304, 6.087, 1.069], [4.304, 7.609, 3.206], [6.456, 9.13, 3.206], [6.456, 10.652, 1.069], [4.304, 6.087, 5.343], [4.304, 7.609, 7.481], [6.456, 9.13, 7.481], [6.456, 10.652, 5.343]]}, "structure_after_relaxing": {"cell_A": [[8.608, 0.0, 0.0], [0.0, 12.174, 0.0], [0.0, 0.0, 8.521]], "symbols": ["Cd", "Te", "Cd", "Te", "Cd", "S", "Mg", "S", "Mg", "S", "Cd", "S", "Mg", "S", "Cd", "S", "Cd", "Te", "Cd", "Te", "Cd", "S", "Cd", "Te", "Mg", "S", "Cd", "Te", "Cd", "S", "Mg", "S"], "positions_A": [[0.163, -0.047, 0.893], [0.064, 1.427, 3.249], [2.138, 3.311, 3.337], [2.129, 4.695, 0.934], [-0.016, -0.244, 5.486], [0.094, 1.494, 7.382], [2.144, 2.944, 7.247], [2.101, 4.691, 5.467], [0.001, 6.443, 1.076], [0.064, 7.628, 3.27], [2.144, 9.181, 3.213], [2.15, 10.531, 1.024], [0.213, 6.264, 5.363], [0.013, 7.645, 7.412], [2.154, 9.071, 7.457], [2.15, 10.542, 5.385], [4.147, -0.052, 0.901], [4.225, 1.435, 3.257], [6.45, 3.077, 3.145], [6.43, 4.754, 0.963], [4.321, -0.249, 5.488], [4.2, 1.495, 7.384], [6.45, 2.791, 7.445], [6.522, 4.703, 5.381], [4.249, 6.443, 1.077], [4.244, 7.671, 3.23], [6.465, 9.011, 3.34], [6.464, 10.525, 0.975], [4.168, 6.199, 5.366], [4.315, 7.696, 7.463], [6.482, 8.878, 7.276], [6.459, 10.482, 5.439]]}}, "second_layer": {"material": "GaSb", "cell": "four atoms", "unstrained_a_by_Vegards_law_A": 6.109, "mean_strain_in_plane_percent": -0.36, "strain_along_growth_axis_percent": 0.24, "mean_tensile_stress_in_plane_GPa": -0.5, "mean_bond_lengths_A": {"Ga–Sb": 2.641}, "band_gap_eV": {"HSE06": 0.839, "HSE06 with spin–orbit coupling": 0.618}, "HSE06_valleys_above_conduction_edge_eV": {"Γ": [-0.0], "L": [0.19, 0.19, 0.14, 0.14], "Δ": [0.51, 0.51, 0.48], "X": [0.57, 0.57, 0.54]}, "r2SCAN_splitting_of_top_two_valence_bands_eV": 0.028, "structure_before_relaxing": {"cell_A": [[4.304, 0.0, 0.0], [0.0, 6.087, 0.0], [0.0, 0.0, 4.329]], "symbols": ["Ga", "Sb", "Ga", "Sb"], "positions_A": [[0.0, 0.0, 1.082], [0.0, 1.522, 3.247], [2.152, 3.044, 3.247], [2.152, 4.565, 1.082]]}, "structure_after_relaxing": {"cell_A": [[4.304, 0.0, 0.0], [0.0, 6.087, 0.0], [0.0, 0.0, 4.33]], "symbols": ["Ga", "Sb", "Ga", "Sb"], "positions_A": [[-0.0, 0.002, 1.083], [0.0, 1.52, 3.248], [2.152, 3.046, 3.248], [2.152, 4.563, 1.083]]}}, "superlattice_before_relaxing": {"cell_A": [[8.608, 0.0, 0.0], [0.0, 12.174, 0.0], [0.0, 0.0, 34.361]], "symbols": ["Cd", "Te", "Cd", "Te", "Cd", "S", "Mg", "S", "Mg", "S", "Cd", "S", "Mg", "S", "Cd", "S", "Cd", "Te", "Cd", "Te", "Cd", "S", "Cd", "Te", "Mg", "S", "Cd", "Te", "Cd", "S", "Mg", "S", "Cd", "Te", "Cd", "Te", "Cd", "S", "Mg", "S", "Mg", "S", "Cd", "S", "Mg", "S", "Cd", "S", "Cd", "Te", "Cd", "Te", "Cd", "S", "Cd", "Te", "Mg", "S", "Cd", "Te", "Cd", "S", "Mg", "S", "Ga", "Sb", "Ga", "Sb", "Ga", "Sb", "Ga", "Sb", "Ga", "Sb", "Ga", "Sb", "Ga", "Sb", "Ga", "Sb", "Ga", "Sb", "Ga", "Sb", "Ga", "Sb", "Ga", "Sb", "Ga", "Sb", "Ga", "Sb", "Ga", "Sb", "Ga", "Sb", "Ga", "Sb", "Ga", "Sb", "Ga", "Sb", "Ga", "Sb", "Ga", "Sb", "Ga", "Sb", "Ga", "Sb", "Ga", "Sb", "Ga", "Sb", "Ga", "Sb", "Ga", "Sb", "Ga", "Sb", "Ga", "Sb", "Ga", "Sb", "Ga", "Sb", "Ga", "Sb"], "positions_A": [[0.163, 12.127, 0.893], [0.064, 1.427, 3.249], [2.138, 3.311, 3.337], [2.129, 4.695, 0.934], [8.592, 11.93, 5.486], [0.094, 1.494, 7.382], [2.144, 2.944, 7.247], [2.101, 4.691, 5.467], [0.001, 6.443, 1.076], [0.064, 7.628, 3.27], [2.144, 9.181, 3.213], [2.15, 10.531, 1.024], [0.213, 6.264, 5.363], [0.013, 7.645, 7.412], [2.154, 9.071, 7.457], [2.15, 10.542, 5.385], [4.147, 12.122, 0.901], [4.225, 1.435, 3.257], [6.45, 3.077, 3.145], [6.43, 4.754, 0.963], [4.321, 11.925, 5.488], [4.2, 1.495, 7.384], [6.45, 2.791, 7.445], [6.522, 4.703, 5.381], [4.249, 6.443, 1.077], [4.244, 7.671, 3.23], [6.465, 9.011, 3.34], [6.464, 10.525, 0.975], [4.168, 6.199, 5.366], [4.315, 7.696, 7.463], [6.482, 8.878, 7.276], [6.459, 10.482, 5.439], [0.163, 12.127, 9.414], [0.064, 1.427, 11.77], [2.138, 3.311, 11.858], [2.129, 4.695, 9.455], [8.592, 11.93, 14.006], [0.094, 1.494, 15.903], [2.144, 2.944, 15.768], [2.101, 4.691, 13.988], [0.001, 6.443, 9.596], [0.064, 7.628, 11.791], [2.144, 9.181, 11.734], [2.15, 10.531, 9.545], [0.213, 6.264, 13.884], [0.013, 7.645, 15.933], [2.154, 9.071, 15.978], [2.15, 10.542, 13.906], [4.147, 12.122, 9.422], [4.225, 1.435, 11.777], [6.45, 3.077, 11.666], [6.43, 4.754, 9.483], [4.321, 11.925, 14.009], [4.2, 1.495, 15.905], [6.45, 2.791, 15.966], [6.522, 4.703, 13.902], [4.249, 6.443, 9.598], [4.244, 7.671, 11.751], [6.465, 9.011, 11.86], [6.464, 10.525, 9.496], [4.168, 6.199, 13.887], [4.315, 7.696, 15.984], [6.482, 8.878, 15.796], [6.459, 10.482, 13.96], [0.0, 0.002, 18.124], [0.0, 1.52, 20.289], [2.152, 3.046, 20.289], [2.152, 4.563, 18.124], [0.0, 0.002, 22.454], [0.0, 1.52, 24.619], [2.152, 3.046, 24.619], [2.152, 4.563, 22.454], [0.0, 0.002, 26.784], [0.0, 1.52, 28.949], [2.152, 3.046, 28.949], [2.152, 4.563, 26.784], [0.0, 0.002, 31.114], [0.0, 1.52, 33.279], [2.152, 3.046, 33.279], [2.152, 4.563, 31.114], [0.0, 6.089, 18.124], [0.0, 7.607, 20.289], [2.152, 9.133, 20.289], [2.152, 10.65, 18.124], [0.0, 6.089, 22.454], [0.0, 7.607, 24.619], [2.152, 9.133, 24.619], [2.152, 10.65, 22.454], [0.0, 6.089, 26.784], [0.0, 7.607, 28.949], [2.152, 9.133, 28.949], [2.152, 10.65, 26.784], [0.0, 6.089, 31.114], [0.0, 7.607, 33.279], [2.152, 9.133, 33.279], [2.152, 10.65, 31.114], [4.304, 0.002, 18.124], [4.304, 1.52, 20.289], [6.456, 3.046, 20.289], [6.456, 4.563, 18.124], [4.304, 0.002, 22.454], [4.304, 1.52, 24.619], [6.456, 3.046, 24.619], [6.456, 4.563, 22.454], [4.304, 0.002, 26.784], [4.304, 1.52, 28.949], [6.456, 3.046, 28.949], [6.456, 4.563, 26.784], [4.304, 0.002, 31.114], [4.304, 1.52, 33.279], [6.456, 3.046, 33.279], [6.456, 4.563, 31.114], [4.304, 6.089, 18.124], [4.304, 7.607, 20.289], [6.456, 9.133, 20.289], [6.456, 10.65, 18.124], [4.304, 6.089, 22.454], [4.304, 7.607, 24.619], [6.456, 9.133, 24.619], [6.456, 10.65, 22.454], [4.304, 6.089, 26.784], [4.304, 7.607, 28.949], [6.456, 9.133, 28.949], [6.456, 10.65, 26.784], [4.304, 6.089, 31.114], [4.304, 7.607, 33.279], [6.456, 9.133, 33.279], [6.456, 10.65, 31.114]]}, "superlattice_after_relaxing": {"cell_A": [[8.608, 0.0, 0.0], [0.0, 12.174, 0.0], [0.0, 0.0, 34.361]], "symbols": ["Cd", "Te", "Cd", "Te", "Cd", "S", "Mg", "S", "Mg", "S", "Cd", "S", "Mg", "S", "Cd", "S", "Cd", "Te", "Cd", "Te", "Cd", "S", "Cd", "Te", "Mg", "S", "Cd", "Te", "Cd", "S", "Mg", "S", "Cd", "Te", "Cd", "Te", "Cd", "S", "Mg", "S", "Mg", "S", "Cd", "S", "Mg", "S", "Cd", "S", "Cd", "Te", "Cd", "Te", "Cd", "S", "Cd", "Te", "Mg", "S", "Cd", "Te", "Cd", "S", "Mg", "S", "Ga", "Sb", "Ga", "Sb", "Ga", "Sb", "Ga", "Sb", "Ga", "Sb", "Ga", "Sb", "Ga", "Sb", "Ga", "Sb", "Ga", "Sb", "Ga", "Sb", "Ga", "Sb", "Ga", "Sb", "Ga", "Sb", "Ga", "Sb", "Ga", "Sb", "Ga", "Sb", "Ga", "Sb", "Ga", "Sb", "Ga", "Sb", "Ga", "Sb", "Ga", "Sb", "Ga", "Sb", "Ga", "Sb", "Ga", "Sb", "Ga", "Sb", "Ga", "Sb", "Ga", "Sb", "Ga", "Sb", "Ga", "Sb", "Ga", "Sb", "Ga", "Sb", "Ga", "Sb"], "positions_A": [[0.181, 12.007, 0.881], [0.067, 1.184, 3.333], [2.129, 3.058, 3.436], [2.151, 4.567, 1.07], [8.594, 11.737, 5.603], [0.095, 1.31, 7.484], [2.144, 2.741, 7.341], [2.089, 4.481, 5.548], [0.008, 6.283, 1.31], [0.073, 7.473, 3.444], [2.151, 9.022, 3.217], [2.152, 10.354, 0.97], [0.203, 6.058, 5.488], [-0.004, 7.46, 7.503], [2.145, 8.886, 7.505], [2.151, 10.349, 5.426], [4.123, 12.011, 0.899], [4.214, 1.203, 3.347], [6.449, 2.805, 3.122], [6.457, 4.587, 0.989], [4.317, 11.736, 5.604], [4.202, 1.315, 7.485], [6.453, 2.624, 7.472], [6.52, 4.484, 5.355], [4.296, 6.281, 1.288], [4.245, 7.509, 3.389], [6.467, 8.837, 3.406], [6.457, 10.424, 1.066], [4.166, 5.979, 5.492], [4.314, 7.509, 7.552], [6.465, 8.702, 7.359], [6.457, 10.296, 5.52], [0.155, 11.959, 9.535], [0.06, 1.24, 11.905], [2.134, 3.127, 11.919], [2.154, 4.513, 9.521], [8.598, 11.719, 14.145], [0.066, 1.339, 16.033], [2.144, 2.784, 15.854], [2.09, 4.518, 14.044], [0.023, 6.25, 9.664], [0.069, 7.443, 11.839], [2.149, 8.998, 11.755], [2.148, 10.363, 9.582], [0.202, 6.088, 13.918], [-0.012, 7.472, 15.986], [2.142, 8.954, 16.095], [2.152, 10.334, 13.926], [4.149, 11.957, 9.539], [4.227, 1.253, 11.907], [6.451, 2.894, 11.731], [6.455, 4.559, 9.532], [4.315, 11.718, 14.139], [4.231, 1.343, 16.025], [6.451, 2.744, 16.136], [6.522, 4.538, 13.956], [4.285, 6.252, 9.667], [4.248, 7.485, 11.801], [6.469, 8.822, 11.925], [6.46, 10.35, 9.57], [4.167, 6.016, 13.93], [4.324, 7.518, 16.05], [6.47, 8.798, 15.97], [6.458, 10.278, 14.029], [-0.012, 0.141, 18.086], [0.001, 1.746, 20.194], [2.154, 3.289, 20.209], [2.16, 4.652, 17.961], [0.001, 0.197, 22.344], [0.001, 1.708, 24.52], [2.15, 3.241, 24.543], [2.152, 4.769, 22.386], [0.0, 0.185, 26.681], [-0.006, 1.713, 28.83], [2.15, 3.229, 28.859], [2.151, 4.76, 26.706], [0.005, 0.207, 30.988], [0.015, 1.654, 33.178], [2.152, 3.167, 33.107], [2.151, 4.759, 31.015], [0.026, 6.192, 18.018], [-0.011, 7.8, 20.151], [2.149, 9.319, 20.273], [2.148, 10.818, 18.122], [-0.002, 6.294, 22.341], [0.0, 7.804, 24.523], [2.148, 9.332, 24.585], [2.15, 10.842, 22.421], [0.0, 6.289, 26.695], [-0.005, 7.79, 28.879], [2.149, 9.314, 28.931], [2.15, 10.833, 26.755], [0.007, 6.285, 31.057], [0.013, 7.717, 33.263], [2.15, 9.238, 33.207], [2.15, 10.852, 31.094], [4.312, 0.138, 18.079], [4.303, 1.741, 20.191], [6.455, 3.273, 20.297], [6.455, 4.699, 18.103], [4.303, 0.193, 22.343], [4.3, 1.706, 24.519], [6.454, 3.231, 24.579], [6.455, 4.772, 22.444], [4.302, 0.184, 26.681], [4.305, 1.711, 28.833], [6.454, 3.241, 28.872], [6.454, 4.764, 26.722], [4.297, 0.205, 30.991], [4.286, 1.65, 33.184], [6.453, 3.138, 33.106], [6.455, 4.759, 31.032], [4.285, 6.205, 18.036], [4.312, 7.805, 20.168], [6.455, 9.366, 20.198], [6.457, 10.778, 17.978], [4.304, 6.296, 22.35], [4.3, 7.807, 24.527], [6.455, 9.326, 24.546], [6.457, 10.842, 22.383], [4.302, 6.29, 26.696], [4.305, 7.792, 28.876], [6.454, 9.326, 28.885], [6.456, 10.835, 26.711], [4.295, 6.286, 31.051], [4.289, 7.72, 33.251], [6.456, 9.164, 33.067], [6.456, 10.858, 31.042]]}, "run_times": ["r²SCAN+rVV10 relaxation of a strained layer in VASP, 2 runs (4 to 32 atoms): 173 to 5,969 s each on 16 vCPUs (AMD EPYC, Intel Xeon).", "r²SCAN and HSE06 levels of a strained layer in VASP, 2 runs (4 to 32 atoms): 247 to 1,930 s each on 16 vCPUs (AMD EPYC).", "r²SCAN levels of a strained layer, without and with spin–orbit coupling, in VASP, 2 runs (4 to 32 atoms): 64 to 957 s each on 16 vCPUs (Intel Xeon).", "r²SCAN relaxation of the superlattice in VASP (128 atoms): 4,939 s on 60 vCPUs (AMD EPYC)."]}